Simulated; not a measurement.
{"formula": "Cs2NaCmI6", "space_group": "Fm-3m", "property": "refractive index and optical absorption", "method": {"name": "r²SCAN+rVV10 by independent particles, moved to HSE06's gap, without excitons, local fields, phonons or spin–orbit coupling", "program": "dft", "known_error": "We have no test on magnets, and in our tests on 54 other crystals with direct gaps over 1.2 eV, it missed the refractive index measured below the gap by 3% on average."}, "notes": ["Spin–orbit coupling, which is left out, narrows the band gap by an estimated 0.42 eV, and may move the onsets by as much.", "The onsets share the error of HSE06's gap. We have no test on such magnets, and in our tests on four magnetic dioxides of actinides HSE06 missed the measured gap by 0.3 eV on average.", "The remaining notes are on the crystal's structure and ground state.", "Nearly all the compounds of Cm from which the hull is built are copies of like elements' compounds, so a missing competing phase is likelier than usual.", "The gap of a halide in r²SCAN+rVV10 is typically 25 to 35% too narrow, by our tests.", "With spin–orbit coupling a gap in r²SCAN+rVV10 is usually too narrow, so it needn't be nearer the real one than the gap without.", "r²SCAN+rVV10 can choose the wrong magnetic order, or give one to a crystal that really has none."], "caution": "The crystal's structure or ground state is in some doubt; see the notes after the results.", "structure": {"cell": {"a": 12.202}, "sites": [["Cs", "8c", 0.25, 0.25, 0.25], ["Na", "4a", 0, 0, 0], ["Cm", "4b", 0.5, 0.5, 0.5], ["I", "24e", 0.2507, 0, 0]], "relaxed_in": "r²SCAN+rVV10", "starting_structure": "a guess, made by putting other elements into another crystal's structure, with its cell estimated from like compounds, by learned potentials and a fit to DFT's volumes"}, "values": {"refractive_index_at_long_wavelengths": 1.85, "electronic_permittivity": 3.43, "refractive_index_at_589_nm": 1.9, "abbe_number": 25, "onset_of_direct_absorption_at_1_per_μm_eV": 4.27, "onset_above_band_gap_eV": 0.12, "onset_of_direct_absorption_at_10_per_μm_eV": 5.05, "direct_absorption_at_589_nm_per_μm": 0, "efficiency_of_an_ideal_solar_cell_0.5_μm_thick_by_direct_absorption_percent": 0.0}, "ground_state": {"method": "r²SCAN+rVV10", "program": "dft", "energy_above_hull_meV_per_atom": 14, "magnetic_order": "ferromagnetic", "kind_of_order_is_decided_in_this_method": false}, "notes_on_the_results": {"notes": ["Every transition is moved up by 1.25 eV, which makes the least direct gap 4.15 eV, as in HSE06. That is also its band gap.", "The transition across r²SCAN+rVV10's least direct gap, at Γ, is forbidden or nearly so: its Kane energy 2|p|²/m is under 0.01 eV. The first transition at that point whose mean Kane energy is 1 eV or more lies 0.78 eV higher.", "Up to 11 eV, the mean ε₂, smoothed by 0.1 eV, has peaks of 2.8 at 5.3 eV, 3.7 at 6.5 eV, 5.9 at 7.8 eV and 6.4 at 8.6 eV.", "In a magnet one shift for all transitions is crude, and those within an ion's own shell, which colour many such crystals, are missing. If p, d or f levels of Cm and I form a band edge, spin–orbit coupling mixes them, which can brighten a weak or forbidden transition, though not one that parity forbids. r²SCAN+rVV10 misplaces the f levels of Cm, so the transitions from or to them are unreliable.", "The remaining notes are on the crystal's structure and ground state.", "The magnetic order is undecided, since the lowest states are too close to rank with confidence. The spins lie 8.6 Å or more apart and hardly couple, so they would be paramagnetic at all but the lowest temperatures."]}, "run_times": {"this_property": ["HSE06 single point with band energies (10 atoms, 16 k-points, bands at 2 k-points, spin-polarised): 3.1 min on 16 vCPUs (Intel Xeon).", "r²SCAN+rVV10 single point with independent-particle optics, 2 runs (10 atoms, 108 k-points, spin-polarised): 2.5 min (1 k-point for the optics, 41 empty bands) and 15 min (87 empty bands, k·p interpolation between the k-points) on 4 vCPUs (Intel Xeon).", "Together these used 2.0 vCPU-hours."]}}